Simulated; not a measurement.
{"formula": "PaSnCl6", "space_group": "R-3", "property": "effective masses", "method": {"name": "r²SCAN+rVV10 without spin–orbit coupling or phonons, as the bare bands' conductivity masses, averaged over each edge's carriers at 300 K", "program": "The DFT code and BoltzTraP2 26.3.1"}, "notes": ["A carrier's mass is the harmonic mean over directions.", "The distance to the next band is the least at one k-point, among the states within 0.1 eV of the edge.", "A density-of-states mass is that of one band with both spins which would hold as many carriers.", "The moments are held in their order, which a real crystal may have lost at 300 K. Another order, even of nearly the same energy, can halve or double a heavy mass.", "Values are capped at 50 mₑ. A heavier mass is only rough, and the interpolation's noise can make it far too light.", "In reality an actinide's 5f bands are much changed by spin–orbit coupling and by correlation, which are left out, so the figures for any edge that is made of them are only a rough guide.", "Coordinates of k are in the reciprocal axes of the conventional cell.", "The remaining notes are on the crystal's structure and ground state.", "Few compounds of Pa have been made, so a missing competing phase is likelier than usual.", "A partly filled 5f shell has several states in r²SCAN, and a calculation can end in one that is up to 0.1 eV per atom above the lowest, with another gap and another ranking of the magnetic orders.", "r²SCAN puts the filled 5f levels of protactinium too high and the empty ones too low, so the real gap may be much wider than r²SCAN's, as it was by 1.5 to 2 eV in our tests of three dioxides.", "With spin–orbit coupling a gap in r²SCAN+rVV10 is usually too narrow, so it needn't be nearer the real one than the gap without.", "r²SCAN+rVV10 can choose the wrong magnetic order, or give one to a crystal that really has none."], "caution": "Some of these results are doubtful; see the notes after them.", "structure": {"cell": {"a": 6.614, "c": 18.759}, "sites": [["Pa", "3a", 0, 0, 0], ["Sn", "3b", 0, 0, 0.5], ["Cl", "18f", -0.0212, 0.3171, 0.0814]], "relaxed_in": "r²SCAN+rVV10", "starting_structure": "a calculated one from the Alexandria database"}, "values": {"electron_mass_mₑ": 3.1, "electron_masses_by_direction_mₑ": {"in the ab plane": 3.4, "along c": 2.7}, "electron_density_of_states_mass_mₑ": 4.3, "effective_density_of_conduction_states_at_300_K_per_cm3": 2.2e+20, "conduction_bottom_at": "zone-boundary point k = (0, 0.5, 1)", "distance_to_the_next_conduction_band_of_its_spin_eV": 0.02, "distance_to_the_conduction_bottom_of_the_other_spin_eV": 0.39, "hole_mass_mₑ": "over 50", "hole_masses_by_direction_mₑ": {"in the ab plane": "over 50", "along c": "over 50"}, "hole_density_of_states_mass_mₑ": 25, "effective_density_of_valence_states_at_300_K_per_cm3": 3.1e+21, "valence_top_at": "zone-boundary point k = (0, 0, 1.5)", "distance_to_the_next_valence_band_of_its_spin_eV": 1.81, "distance_to_the_valence_top_of_the_other_spin_eV": 1.8}, "ground_state": {"method": "r²SCAN+rVV10", "program": "dft", "energy_above_hull_meV_per_atom": 40, "magnetic_order": "ferromagnetic", "kind_of_order_is_decided_in_this_method": false}, "notes_on_the_results": {"notes": ["Holes, whose edge lies at the zone-boundary point k = (0, 0, 1.5): 1900 mₑ in the ab plane and 4000 along c, with a harmonic mean of 2300. Their density-of-states mass, that of one band with both spins which would hold as many carriers as all their valleys do, is 24.9 mₑ. At the edge's own wavevector, the next band of its spin lies 1.92 eV lower. Among the states within 0.1 eV of the edge, that vertical distance falls to about 1.81 eV. The other spin's edge lies about 1.80 eV lower.", "The gap of these bands, 1.11 eV, is well under HSE06's, 3.10, so their edges may be other states than the real ones, or have other shapes.", "The remaining notes are on the crystal's structure and ground state.", "The ground state's moments on protactinium are the spins alone, without the orbital moments that spin–orbit coupling brings. The real moments on protactinium, and their order, may be quite different, or they may vanish.", "The magnetic order is undecided, since the lowest states are too close to rank with confidence.", "The gap depends on the order: in r²SCAN+rVV10 and on the same k-points, another state, with opposed spins and no net moment, has a gap that is 0.10 eV wider."], "on_the_method": {"known_error": "We have no test on magnets or on bands as narrow as its electrons' and holes', whose masses depend strongly on the functional, and whose real carriers often hop as small polarons."}}, "run_times": {"this_property": ["r²SCAN+rVV10 single point with band energies, 5 runs (8 atoms, 196 k-points, spin-polarised): from 12 s (bands at 43 k-points) to 27 s (bands at 320 k-points) on 16 vCPUs (Intel Xeon), summing to 1.7 min.", "BoltzTraP2, band interpolation and Boltzmann transport (8 atoms, 7 bands, 388 irreducible k-points): 9 s on 4 vCPUs (AMD EPYC).", "Together these used 28 vCPU-minutes."]}}